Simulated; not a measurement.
{"material": "amorphous Ge₃₅Sb₂₅S₄₀", "family": "infrared chalcogenide glasses", "design": {"base": "Sb", "second": "Ge", "second_percent": 35, "third": "S", "third_percent": 40, "fourth": null, "fourth_percent": 0}, "nominal_atomic_percent": {"Ge": 35.0, "S": 40.0, "Sb": 25.0}, "method": "One cell of this glass, which learned potentials quenched from the melt and DFT then relaxed. One cell's values scatter about the glass's. The melts were cooled under a load, which was chosen to bring six trial glasses near their measured densities. So fast a quench leaves more disorder than a real glass has, and the composition may really crystallise or unmix. VASP then calculated the cells in r²SCAN+rVV10 at one k-point, without spin. A cell counts as relaxed if no force is over 0.15 eV/Å. A learned potential proposes how the ions follow a strain or a field, and directions in which it slides are pinned. That can leave one cell's modulus a fifth too high. The moduli are Voigt's averages, an upper bound. Neighbours are counted within 0.4 Å of the sum of their covalent radii but not across four-membered rings, and their means are over the atoms. The mean bond length averages each kind of bond's median. The formation energy is from the elements' crystals and molecules, whose runs had their own cutoff and k-meshes, with no correction. The electrons' responses are plain r²SCAN's. The spectrum is of independent electrons on a finer mesh, with the empty bands raised by HSE06's shift. Tauc's line is fitted where α is 100,000 to 400,000 per cm. The index is at 1550 nm, from that spectrum alone. The index leaves out the defects' absorption, below the Tauc gap or under 0.25 eV in r²SCAN. A nearly gapless cell's index can be a fifth from the others'.", "check_against_measurements": {"summary": "Against measurements on chalcogenide films and glasses, this method's mean error, and its root-mean-square error in a change, were: density 3% low and 4% (32 cases, and 1 with no value); Young's modulus 14% low and 20% (32 cases); index 7% high and 11% (18 cases); dielectric constant κ 4% high and 24% (8 cases, and 2 with no value); Tauc gap 22% low and 29% (27 cases). Over amorphous materials of all sorts, they were 1% high and 2% for 50 bond lengths, and 1% high and 13% for 53 coordination numbers. Between like materials the Tauc gap did no better than predicting no change. There were too few cases to judge dielectric constant κ. No formation energy or thermal conductivity was compared.", "properties": {"density": {"bar": "met", "least_change_taken_as_resolved": "10%"}, "Young's modulus": {"bar": "missed, with an error in a change of 20%, against a bar of 13% and 44% for predicting no change", "least_change_taken_as_resolved": "22%"}, "refractive index": {"bar": "missed, with an error in a change of 11%, against a bar of 3.5% and 22% for predicting no change", "least_change_taken_as_resolved": "13%"}, "mean bond length": {"bar": "missed, with an error in a change of 2.7% among films, against a bar of 2% and 22% for predicting no change", "least_change_taken_as_resolved": "4%"}, "mean coordination number": {"bar": "missed, with an error in a change of 13% (15% among films), against a bar of 10% and 69% for predicting no change", "least_change_taken_as_resolved": "17%"}}, "failed": {"Tauc gap, between like materials": "an error in a change of 29%, against a bar of 9% and 24% for predicting no change"}}, "atoms_in_the_cell": {"Ge": 36, "S": 41, "Sb": 26}, "density_g_per_cm3": 4.367, "youngs_modulus_gpa": 29.543, "mean_coordination": 3.01, "mean_bond_length_angstrom": 2.485, "formation_energy_ev_per_atom": -0.093, "bulk_modulus_gpa": 22.971, "shear_modulus_gpa": 11.489, "failures": [], "structure_from_the_learned_potential": {"cubic_cell_side_angstrom": 13.882, "positions_angstrom": {"Ge": [[4.845, 0.139, 13.441], [11.838, 8.897, 9.618], [12.208, 12.035, 12.604], [11.21, 6.489, 2.857], [6.883, 10.701, 1.877], [7.056, 6.703, 0.522], [3.763, 8.155, 1.022], [8.276, 11.928, 3.493], [8.079, 7.551, 10.942], [7.534, 7.8, 7.375], [9.746, 8.806, 2.778], [1.41, 13.787, 0.465], [7.77, 9.904, 10.075], [8.703, 1.864, 4.483], [0.291, 2.041, 13.707], [0.804, 9.158, 13.08], [13.374, 10.537, 7.328], [5.534, 0.205, 4.157], [1.334, 5.717, 4.69], [0.452, 12.766, 7.337], [8.464, 4.794, 6.11], [0.336, 9.155, 9.14], [4.909, 3.068, 11.755], [5.328, 10.052, 12.857], [12.166, 2.464, 1.266], [8.251, 2.42, 10.987], [12.584, 7.729, 13.245], [1.791, 3.996, 10.646], [9.574, 3.209, 7.747], [10.904, 10.281, 11.431], [11.269, 0.186, 1.465], [4.578, 13.249, 1.983], [13.691, 11.973, 0.693], [9.173, 0.21, 2.681], [13.818, 1.327, 11.376], [0.902, 4.923, 8.482]], "S": [[13.094, 6.393, 11.458], [10.522, 10.156, 1.167], [10.226, 4.923, 12.823], [13.201, 2.639, 3.312], [5.779, 10.895, 10.651], [6.496, 2.333, 4.042], [11.452, 13.013, 5.582], [3.963, 4.728, 10.559], [8.811, 1.277, 6.626], [9.549, 10.359, 4.475], [7.761, 9.961, 7.804], [7.644, 3.527, 9.105], [7.439, 0.397, 10.796], [0.996, 10.174, 1.205], [7.191, 11.189, 13.642], [7.019, 3.732, 12.411], [7.697, 0.734, 1.04], [9.432, 6.827, 6.609], [12.982, 6.799, 1.423], [6.899, 12.596, 5.16], [7.406, 8.498, 2.28], [2.347, 13.378, 2.538], [9.276, 11.531, 10.544], [10.54, 13.337, 13.326], [13.506, 12.993, 11.007], [2.862, 12.997, 12.879], [4.913, 6.101, 1.11], [1.782, 1.747, 10.124], [6.289, 7.835, 12.446], [11.188, 10.06, 7.696], [12.323, 2.718, 10.351], [6.072, 7.795, 5.736], [12.543, 12.562, 2.504], [9.724, 3.853, 4.366], [1.235, 12.352, 5.27], [11.083, 13.851, 8.915], [4.048, 0.507, 5.833], [2.324, 7.519, 13.193], [4.759, 11.035, 2.492], [6.686, 6.81, 9.164], [3.109, 2.938, 3.329]], "Sb": [[1.92, 10.484, 10.784], [2.098, 3.804, 6.419], [10.024, 8.568, 13.249], [13.876, 9.938, 4.829], [5.853, 2.202, 7.742], [5.059, 0.85, 10.259], [1.932, 1.113, 4.633], [10.679, 2.613, 12.198], [9.85, 12.437, 7.393], [12.925, 6.958, 5.255], [4.596, 4.785, 7.428], [11.107, 6.352, 9.923], [12.336, 5.175, 7.544], [5.998, 5.416, 4.974], [2.638, 12.574, 8.833], [1.508, 4.36, 13.335], [1.101, 4.181, 2.592], [2.381, 8.83, 5.895], [9.977, 4.304, 1.331], [3.404, 7.15, 3.836], [4.145, 8.827, 9.769], [4.152, 10.569, 7.414], [3.927, 2.719, 0.266], [6.879, 3.073, 1.278], [12.466, 0.817, 7.079], [1.986, 7.308, 8.311]]}}, "structure_relaxed_by_dft": {"cubic_cell_side_angstrom": 13.921, "positions_angstrom": {"Ge": [[4.811, 0.369, 13.566], [11.915, 8.973, 9.612], [12.347, 12.034, 12.628], [11.099, 6.421, 2.988], [6.928, 10.779, 1.845], [7.138, 6.81, 0.496], [3.82, 8.059, 1.029], [8.252, 11.99, 3.514], [8.116, 7.639, 11.063], [7.562, 7.772, 7.44], [9.72, 8.838, 2.913], [1.397, 13.815, 0.444], [7.833, 9.971, 10.106], [8.753, 1.872, 4.49], [0.287, 2.072, 13.765], [0.835, 9.059, 13.034], [13.404, 10.562, 7.283], [5.508, 0.269, 4.169], [1.317, 5.661, 4.814], [0.431, 12.819, 7.272], [8.472, 4.799, 6.177], [0.392, 9.298, 9.171], [4.853, 3.112, 11.843], [5.354, 10.239, 12.893], [12.163, 2.381, 1.268], [8.253, 2.326, 10.989], [12.597, 7.677, 13.367], [1.809, 4.145, 10.734], [9.642, 3.188, 7.763], [10.99, 10.31, 11.471], [11.308, 0.095, 1.476], [4.607, 13.354, 1.985], [13.813, 11.897, 0.698], [9.213, 0.19, 2.699], [13.854, 1.373, 11.433], [0.923, 5.075, 8.539]], "S": [[13.001, 6.43, 11.448], [10.571, 10.17, 1.295], [10.219, 4.849, 12.854], [13.188, 2.572, 3.323], [5.869, 11.06, 10.657], [6.553, 2.351, 3.971], [11.453, 13.047, 5.535], [4.012, 4.777, 10.568], [8.804, 1.28, 6.638], [9.43, 10.419, 4.585], [7.774, 9.955, 7.834], [7.65, 3.452, 9.113], [7.408, 0.306, 10.806], [1.004, 10.066, 1.225], [7.326, 11.241, 13.654], [7.033, 3.68, 12.428], [7.802, 0.708, 0.965], [9.457, 6.864, 6.612], [12.837, 6.522, 1.443], [6.868, 12.695, 5.169], [7.383, 8.59, 2.326], [2.35, 13.364, 2.518], [9.37, 11.588, 10.546], [10.625, 13.274, 13.363], [13.594, 13.082, 11.019], [2.909, 13.142, 12.906], [5.088, 6.071, 1.194], [1.734, 1.882, 10.173], [6.254, 7.937, 12.5], [11.203, 10.077, 7.68], [12.319, 2.723, 10.42], [6.006, 7.756, 5.874], [12.644, 12.557, 2.5], [9.732, 3.873, 4.374], [1.18, 12.397, 5.193], [11.152, 13.862, 8.893], [4.008, 0.536, 5.834], [2.417, 7.407, 13.203], [4.768, 11.103, 2.371], [6.878, 6.723, 9.261], [3.067, 2.877, 3.33]], "Sb": [[2.016, 10.742, 10.737], [2.089, 3.764, 6.559], [10.048, 8.646, 13.339], [13.904, 9.777, 4.81], [5.855, 2.086, 7.805], [5.032, 0.841, 10.35], [1.835, 1.0, 4.603], [10.656, 2.533, 12.235], [9.892, 12.47, 7.37], [12.908, 6.969, 5.29], [4.652, 4.719, 7.473], [11.082, 6.464, 9.878], [12.392, 5.22, 7.575], [5.991, 5.417, 4.995], [2.677, 12.697, 8.661], [1.357, 4.484, 13.455], [1.058, 4.153, 2.657], [2.44, 8.797, 5.879], [9.993, 4.212, 1.327], [3.389, 7.045, 3.799], [4.263, 9.124, 9.684], [4.201, 10.711, 7.207], [3.901, 2.893, 0.388], [6.996, 3.058, 1.191], [12.476, 0.833, 7.012], [2.065, 7.449, 8.388]]}}, "run_times": ["melt and quench on a learned NEP in LAMMPS, and an anneal on PET-MAD-S 1.6, 6 runs (97 to 103 atoms): 972 to 2,009 s each on 4 vCPUs (AMD EPYC).", "r²SCAN+rVV10 relaxation in VASP, 6 runs (97 to 103 atoms): 384 to 881 s each on 16 vCPUs (AMD EPYC, Intel Xeon).", "r²SCAN response to a field in VASP, with no result, 2 runs: 104 to 7,526 s each on 16 vCPUs (AMD EPYC).", "r²SCAN+rVV10 elastic constants in VASP, 6 runs (97 to 103 atoms): 870 to 1,289 s each on 16 vCPUs (AMD EPYC).", "HSE06 levels in VASP, 4 runs (97 to 103 atoms): 189 to 301 s each on 16 vCPUs (AMD EPYC).", "r²SCAN optical spectrum in VASP, 4 runs (97 to 103 atoms): 541 to 818 s each on 16 vCPUs (AMD EPYC).", "r²SCAN response to a field in VASP, 2 runs (97 to 103 atoms): 3,012 to 4,528 s each on 16 vCPUs (Intel Xeon).", "r²SCAN+rVV10 force constants in VASP, 2 runs (97 to 103 atoms): 442 to 572 s each on 16 vCPUs (AMD EPYC, Intel Xeon)."]}